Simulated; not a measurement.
{"formula": "Rb2Ni3S4", "space_group": "Fmmm", "property": "spin–orbit splittings at the band edges", "method": {"name": "r²SCAN with spin–orbit coupling", "program": "dft", "known_error": "In our tests on 11 semiconductors with no atom heavier than tellurium, r²SCAN's split-off energies were typically 5% under the measured ones (in Carrier and Wei, arXiv:cond-mat/0403409), while its gaps are usually too narrow, and its spin splittings have had only one test against measurement (Sakano et al., arXiv:1205.3005)."}, "notes": ["The bands, and so the gap, were made self-consistent with spin–orbit coupling, with no atom moved.", "The crystal has an inversion, which with time reversal keeps every level twofold, so no band's spins are split.", "Coordinates of k are in the reciprocal axes of the conventional cell."], "values": {"r²SCAN_gap_without_the_coupling_eV": 1.02, "r²SCAN_gap_with_the_coupling_eV": 1.02, "valence_top_at": "near k = (0.68, 0, 0.04)", "conduction_bottom_at": "near k = (0.41, 0.01, 0.99)", "valence_spin_splitting_meV": 0, "valence_spin_splitting_coefficient_α_eV_Å": 0, "conduction_spin_splitting_meV": 0, "conduction_spin_splitting_coefficient_α_eV_Å": 0}, "structure": {"cell": {"a": 5.865, "b": 9.934, "c": 13.804}, "sites": [["Rb", "8i", 0, 0, 0.3383], ["Ni", "4a", 0, 0, 0], ["Ni", "8e", 0.25, 0.25, 0], ["S", "16m", 0, 0.1677, 0.1037]], "relaxed_in": "r²SCAN", "starting_structure": "a calculated one from the Materials Project"}, "ground_state": {"method": "r²SCAN", "program": "dft", "energy_above_hull_meV_per_atom": 0, "magnetic_order": "none"}, "notes_on_the_results": {"notes": ["Without the coupling, neither edge is a threefold level that lies clear of the other bands, so no split-off energy is given.", "The remaining notes are on the crystal's structure and ground state.", "At its size, the gap in r²SCAN is typically 20 to 40% too narrow, by our tests, and can be under half the real one."]}, "run_times": {"this_property": ["r²SCAN+SOC single point with band energies (9 atoms, 48 k-points, with a search for the band edges over many further k-points): 17 s on 16 vCPUs (Intel Xeon)."]}}